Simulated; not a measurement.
{"formula": "ZnSb2O4", "space_group": "P4_2/mbc", "property": "point defect", "of": {"defect": "Yb on Sb's site"}, "method": {"name": "r²SCAN supercell at one k-point, searched from several starting structures in PBEsol, corrected for its size, and set against HSE06's band edges", "program": "VASP 6.6.1, with our DFT code for the band edges and the permittivity, and pydefect 0.10.1 for the correction", "known_error": "Levels of a 4f shell weren't checked against measurement, but in r²SCAN Eu's lay 1.1 and 2.9 eV nearer the valence band, in two crystals, than an empirical model of spectra puts them; formation energies were 0.5 eV off for Schottky and Frenkel pairs, nearly all in halides, and a like calculation of neutral oxygen vacancies was 0.8 eV off."}, "notes": ["Charges from +1 to −1 were calculated, in a supercell of 56 atoms whose images lie 10.4 Å apart. There, at one mean-value k-point, away from Γ, VASP relaxed eight defect structures with PBEsol, and then, with r²SCAN, the best at each charge that the defect held. A relaxation stops, often at its first step in the second functional, once it is predicted to gain under 4 meV more in the first or 8 meV in the second, and that gain is counted. One that runs out of steps may have up to 50 meV left. The size correction (after Kumagai and Oba) uses a static permittivity of 10.3 to 11.8 by axis.", "Each charge's spin was chosen at a k-point that splits degenerate levels, and in PBEsol unless another came close there, so a higher one may be the true one. Only the nearest neighbours are listed, so longer bonds may be left out.", "The remaining notes are on the crystal's structure and ground state.", "The gap in r²SCAN is typically 20 to 30% too narrow, by our tests."], "caution": "Some of these results are doubtful; see the notes after them.", "values": {"stable_charges": null, "transition_levels": null, "formation_energy_with_fermi_level_at_valence_band_top_eV": null, "formation_energy_with_fermi_level_in_mid_gap_eV": null}, "structure": {"cell": {"a": 8.559, "c": 5.949}, "sites": [["Zn", "4d", 0, 0.5, 0.25], ["Sb", "8h", 0.1633, 0.1782, 0], ["O", "8g", 0.1806, 0.6806, 0.25], ["O", "8h", 0.138, 0.4043, 0]], "relaxed_in": "r²SCAN", "starting_structure": "a measured one from the Crystallography Open Database"}, "ground_state": {"method": "r²SCAN", "program": "our DFT code", "energy_above_hull_meV_per_atom": 0, "magnetic_order": "none"}, "notes_on_the_results": {"notes": ["The band edges are HSE06's, by our DFT code, 3.6 eV apart. Aligned by the mean electrostatic potential, HSE06's valence-band top lies 0.43 eV below r²SCAN's, and its conduction-band bottom 0.18 eV above r²SCAN's, whose gap is 3.02 eV with the supercell's settings. These values leave out spin–orbit coupling, which hardly changes the ground state's gap. Unless it is said below, a deep level stays put while those edges move, so its depth changes by that edge's shift.", "The defect's levels aren't settled, since at a charge of +1 and 0 a run didn't finish or didn't settle.", "The study goes on without counting those runs of the defect, so none of the numbers below is settled. That leaves no calculated state at a charge of 0, though one there may be stable. It may lie far lower, so any formation energy below may be far too high, and any charge beyond those that were calculated is a guess. As the Fermi level rises through the gap, the defect's charge goes from +1 to −1. (+1/−1) isn't settled: at a charge of 0, a state that holds its hole may be missing. The charge of +1 may not be stable at all, since the state at a charge of 0 may lie lower. At a charge of +1 the hole has a wide orbital made of the band's own states, so that hole's energy is counted from the valence-band top, and moves with it from r²SCAN to HSE06.", "At a charge of −1, it has 3 O at 2.15 to 2.23 Å, where Sb had 3 O at 1.95 to 2.00 Å, and lies 0.4 Å off the site. At a charge of +1, with two unpaired electrons and 46% of the atoms' spin on one Yb, it has 3 O at 2.12 Å, where Sb had 3 O at 1.95 to 2.00 Å.", "Formation energy, not settled: 2.95 eV with the Fermi level in mid-gap (2.45 eV at the valence-band top and 1.13 eV at the conduction-band bottom), under the conditions of growth that favour the defect most, with chemical potentials, counted from the elements at 0 K, of −5.49 eV for Yb and 0.00 eV for Sb, in equilibrium with solid ZnO from the Materials Project and solid Yb₃Sb₅O₁₂.", "At a charge of +1, 0 and −1 at least one starting structure didn't settle, or rearranged the whole cell, and is left out. Where Yb has a partly filled d or f shell, its levels are less sure, since r²SCAN misplaces such a shell. Spin–orbit coupling is left out, though it is strong in the f shell of Yb. Not every starting structure settled in the search for a distortion that traps a hole at a charge of −1, so a lower state at a charge of 0 may have been missed.", "These further numbers aren't settled. By r²SCAN's own states, at +1 and −1, (+1/−1) lies 1.15 eV above the valence-band top. A carrier in a wide orbital is counted from its band edge there, and moves with it from r²SCAN to HSE06. The energy of so spread a hole depends on the cell. At its one k-point, the perfect crystal's highest filled level lies 0.16 eV below the valence-band top. At a charge of 0 the search for a trapped hole found one that is bound by 3.35 eV, but its level reached the gap's other edge, where this method can't follow it. With a calculated band mass of 1.9 free-electron masses, a hydrogen-like model would bind the hole at a charge of 0 by roughly 0.22 eV.", "The remaining notes are on the crystal's structure and ground state.", "Learned potentials relaxed some other structures of this formula and put them higher, and DFT didn't calculate them, so one may still be lower."]}, "run_times": {"this_property": ["Our DFT code, r²SCAN single point (28 atoms, 24 k-points): 15 s on 4 vCPUs (AMD EPYC).", "Our DFT code, HSE06 single point with band energies (28 atoms, 16 k-points, bands at 2 k-points): 1.8 min on 16 vCPUs (AMD EPYC).", "Our DFT code, r²SCAN single point with band energies (28 atoms, 54 k-points, bands at 4 k-points): 21 s on 4 vCPUs (AMD EPYC).", "Our DFT code, r²SCAN DFPT Γ-point phonons, permittivity and Born charges with their ground state (28 atoms, 24 k-points, further k-points of its own for the field's response): 74 s on 16 vCPUs (AMD EPYC).", "pydefect, finite-size charge corrections, 8 runs: 2 to 3 s each on 4 vCPUs, summing to 17 s.", "Its runs, timed or not, include those on the perfect crystal, and any on an element, but not those behind its hull of competing phases."]}}